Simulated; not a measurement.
{"formula": "Sc4C2O", "space_group": "R-3m", "property": "Bader charges", "method": {"name": "r²SCAN, with Bader's analysis of the density", "program": "our DFT code", "known_error": "In our tests on over 100 crystals, our DFT code's and VASP's mean charges of an element differed by 0.01 e in the median, and by about 0.3 e at most, in perchlorates, where our DFT code's match a calculation with all the electrons."}, "notes": ["Sites are numbered by element in the order of the structure's list, and are given only where an element's atoms differ by 0.05 e or more.", "A Bader charge is not an oxidation state: in a salt it's usually smaller, and in an alloy it also counts how the atoms share the space.", "Our own script averages the atoms' charges, and gives any maximum of the density on a bond between two like atoms of a non-metal or metalloid to those atoms.", "Electrons between the atoms, as in an electride, count as an atom's unless the density has a maximum there."], "values": {"mean_charges_e": {"Sc": 1.5, "C": -2.25, "O": -1.51}, "charges_of_unlike_sites_e": {"Sc1": 1.22, "Sc2": 1.79}, "mean_basin_volumes_Å3": {"Sc": 13.2, "C": 17.6, "O": 13.6}}, "structure": {"cell": {"a": 3.275, "c": 32.871}, "sites": [["Sc", "6c", 0, 0, 0.1164], ["Sc", "6c", 0, 0, 0.2926], ["C", "6c", 0, 0, 0.4138], ["O", "3a", 0, 0, 0]], "relaxed_in": "r²SCAN", "starting_structure": "a calculated one from the Alexandria database"}, "ground_state": {"method": "r²SCAN", "program": "our DFT code", "energy_above_hull_meV_per_atom": 24, "magnetic_order": "none"}, "run_times": {"this_property": ["Our DFT code, r²SCAN single point with Bader charges (7 atoms, 1,024 k-points): 15 s on 4 vCPUs (AMD EPYC)."]}}